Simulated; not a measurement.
{"formula": "LaNiOs", "space_group": "Imma", "property": "Mössbauer parameters", "of": {"nucleus": "189Os"}, "method": {"name": "r²SCAN", "program": "dft", "known_error": "These runs use the DFT code's usual PAW data, as the ground state did."}, "notes": ["The parameters are for atoms at rest. Velocities are for the γ ray of 36.2 keV. The coupling is eQVzz, for the ground level's tabulated quadrupole moment Q of +860 mb (Stone, IAEA, INDC(NDS)-0833, 2021).", "The hyperfine field rests on the calculated magnetic order, leaves out its orbital and dipolar parts, which can be as large, and isn't given as a value. It has hardly been tested at this nucleus, and may be several times off.", "The isomer shift is against a source of ¹⁸⁹Ir, from the density at the nucleus by a straight line that is fitted to the measured shifts of 5 sites. So few sites, none of them in an alloy, make the known error itself unsure, and three of them are complex ions, which we calculated in salts of our own choice. We haven't compared this nucleus's calculated couplings with measured ones.", "Spin–orbit coupling is left out, which can move the gradients at and beside Os. In our tests it moved some heavy elements' by next to nothing, and Bi's in Bi₂Se₃ by over half.", "The gradients are those of the magnetic state, whose order, uneven filling of the orbitals or slight distortion can give a site a gradient or an asymmetry that the structure's symmetry forbids."], "caution": "The crystal's structure or ground state is in some doubt; see the notes after the results.", "values": {"sites": {"Os": {"isomer_shift_mm_per_s": -1.69, "quadrupole_coupling_mm_per_s": -13.92, "Vzz_1e21_V_per_m2": -19.6, "asymmetry": 0.58, "Vzz_axis": "at 50° to its shortest bond (to Os)", "contact_hyperfine_field_T": null}}}, "structure": {"cell": {"a": 5.035, "b": 5.472, "c": 7.792}, "sites": [["La", "4e", 0, 0.25, 0.62], ["Ni", "4a", 0, 0, 0], ["Os", "4c", 0.25, 0.25, 0.25]], "relaxed_in": "r²SCAN", "starting_structure": "a calculated one from the Open Quantum Materials Database"}, "ground_state": {"method": "r²SCAN", "program": "dft", "energy_above_hull_meV_per_atom": 0, "magnetic_order": "ferromagnetic", "kind_of_order_is_decided_in_this_method": false}, "notes_on_the_results": {"notes": ["At Os the calculation gives a contact hyperfine field of +0.3 T, counted as positive along the crystal's net spin moment.", "By Löwdin's projections in the DFT code, Os's d orbitals hold 7.05 electrons, and dxy + dx²−y² − (dxz + dyz)/2 − dz² is +0.15, with z along the axis of Vzz. These counts move charge from anions to cations, so they compare only between sites with like neighbours, and to about 0.03 electron. A positive imbalance makes Vzz more positive, but uneven p orbitals, which aren't counted, often outweigh it.", "The remaining notes are on the crystal's structure and ground state.", "The magnetic order is undecided, since the lowest states are too close to rank with confidence. DFT often gives a metal weak moments that the real one lacks, so this one's may not be real."]}, "run_times": {"this_property": ["r²SCAN single point with electric field gradients (6 atoms, 16×16×16 k-mesh, spin-polarised): 65 s on 16 vCPUs (Intel Xeon).", "r²SCAN single point with electric field gradients on a coarser k-mesh as a check (6 atoms, 1,728 k-points, spin-polarised): 3.8 min on 4 vCPUs (Intel Xeon).", "r²SCAN single point (6 atoms, 10×10×10 k-mesh, spin-polarised): 51 s on 16 vCPUs (Intel Xeon).", "Together these used 46 vCPU-minutes."]}}